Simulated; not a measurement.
{"formula": "Sr2LaMoO6", "space_group": "C2/m", "property": "magnetic ground state among collinear orders", "method": {"name": "r²SCAN+U (U = 2.7 eV on Mo)", "program": "dft", "known_error": "On oxides and halides with a U in our tests, it told rightly whether a magnet has a net moment or is an antiferromagnet in 158 of 184, missed measured ordered moments by 0.3 μB on average, and gave an order to 10 of 11 that really have none. Its competing phases and elements may have used one too. Put on one zero, their energies agreed within 0.13 meV per atom in nine of ten, but about one magnetic run in fifty ended in another state."}, "notes": ["The moments are spins alone, and a site's is that within a sphere whose radius is about 0.4 of its atom's shortest bond. That holds only a third to three quarters of a 4d or 5d ion's spin.", "The gap in r²SCAN+U may be too narrow, but a U on Mo or W can also open a gap in a crystal that is really a metal.", "A U can give moments to a compound with one d electron that really has none, as it does the metal SrVO₃, and VO₂, whose ions really pair."], "caution": "Some of these results are doubtful; see the notes after them.", "structure": {"cell": {"a": 10.136, "b": 5.989, "c": 6.01, "beta": 124.53}, "sites": [["Sr", "4i", 0.2452, 0, 0.7202], ["La", "2a", 0, 0, 0], ["Mo", "2d", 0, 0.5, 0.5], ["O", "4i", 0.285, 0, 0.1799], ["O", "8j", 0.0621, 0.2646, 0.3349]], "relaxed_in": "r²SCAN+U (U = 2.7 eV on Mo)", "starting_structure": "a calculated one from the Alexandria database"}, "values": {"magnetic_order": "antiferromagnetic", "kind_of_order_is_decided_in_this_method": true, "net_moment_μB_per_formula_unit": 0.0, "site_moments_μB": {"Mo": [0.53, -0.53]}, "list_of_orders": [{"order": "the ground state's order (spins opposed in half of the Mo–Mo pairs at 5.89 Å, all at 5.99 Å and 2/3 at 6.02 Å)", "energy_meV_per_magnetic_atom": -7.6}, {"order": "spins opposed in half of the Mo–Mo pairs at 5.89 Å, all at 5.99 Å and 1/3 at 6.02 Å", "energy_meV_per_magnetic_atom": -5.4}, {"order": "spins opposed in none of the Mo–Mo pairs at 5.89 Å, none at 5.99 Å and all at 6.02 Å", "energy_meV_per_magnetic_atom": -2.7}, {"order": "spins opposed in all of the Mo–Mo pairs at 5.89 Å, none at 5.99 Å and 1/3 at 6.02 Å", "energy_meV_per_magnetic_atom": -2.1}, {"order": "parallel spins", "energy_meV_per_magnetic_atom": 0}]}, "ground_state": {"method": "r²SCAN+U", "program": "dft", "energy_above_hull_meV_per_atom": 56}, "notes_on_the_results": {"notes": ["By their coarse meshes of k-points, the list's energies can be several meV off.", "Another structure of this formula, one built by analogy with a form of Sr₂GdMoO₆, in space group P2_1/c, lies 9 meV per atom below the crystal.", "Spins are opposed in half of the Mo–Mo pairs at 5.89 Å and in all at 5.99 Å. The spins form alternating (1 1 −1) layers, 4.2 Å apart.", "This is the lowest state found from seven collinear starts. The list's distances and energies, per Mo, are from rougher runs with fewer k-points, on the structure relaxed from parallel spins. With the full k-points, and relaxed only where that promised a gain, this state lies 7.6 meV per Mo below parallel spins. Relaxing this order promised next to no gain, so its structure is the one to which the parallel start relaxed. The list leaves out further states, from +0.9 up.", "The electrons with a U may settle in several states, and this is the lowest that a search found in this cell."]}}